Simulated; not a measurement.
{"formula": "LaZnAl11O19", "space_group": "P6_3mc", "property": "relaxed structure and formation energy", "method": {"name": "r²SCAN", "program": "dft", "known_error": "On oxides and halides in our tests, it missed measured formation enthalpies by 0.07 eV per atom and volumes by 1% on average. Its competing phases and elements may have used any of our builds. Put on one zero, their energies agreed within 0.13 meV per atom in nine of ten, but about one magnetic run in fifty ended in another state."}, "notes": ["A learned potential took the relaxation's first steps, and DFT finished it. No distortion of lower symmetry was looked for, except any that an order of spins or orbitals brings, so the crystal may be unstable against one.", "The hull is built from a list of measured and predicted phases of these elements, in the same method. Most of those were relaxed by a learned potential and then loosely by DFT, which in a few left the potential's cell as it was.", "A label such as Al1 counts that element's sites, in the structure's order.", "The formation energy is relative to double hcp La, hcp Zn, fcc Al and O₂ molecules.", "Our list of phases has no other structure of this formula, so none was compared.", "The gap in r²SCAN is typically 20 to 30% too narrow, by our tests."], "structure": {"cell": {"a": 5.585, "c": 22.091}, "sites": [["La", "2b", "1/3", "2/3", 0.0003], ["Zn", "2b", "1/3", "2/3", 0.2751], ["Al", "2a", 0, 0, 0.2509], ["Al", "2a", 0, 0, 0.4853], ["Al", "2b", "1/3", "2/3", 0.4367], ["Al", "2b", "1/3", "2/3", 0.558], ["Al", "2b", "1/3", "2/3", 0.7233], ["Al", "6c", 0.1673, 0.8327, 0.8558], ["Al", "6c", 0.1682, 0.8318, 0.1406], ["O", "2a", 0, 0, 0.103], ["O", "2a", 0, 0, 0.4019], ["O", "2b", "1/3", "2/3", 0.1863], ["O", "2b", "1/3", "2/3", 0.805], ["O", "6c", 0.1474, 0.8526, 0.305], ["O", "6c", 0.1566, 0.8434, 0.6976], ["O", "6c", 0.1805, 0.8195, 0.4976], ["O", "6c", 0.4935, 0.5065, 0.8998], ["O", "6c", 0.4962, 0.5038, 0.0966]], "relaxed_in": "r²SCAN", "before_relaxation": {"source": "a guess, made by putting other elements into another crystal's structure, and relaxing or resizing it with learned potentials", "space_group": "P6_3mc", "cell": {"a": 5.585, "c": 22.07}, "sites": [["La", "2b", "1/3", "2/3", 0], ["Zn", "2b", "1/3", "2/3", 0.2752], ["Al", "2a", 0, 0, 0.2509], ["Al", "2a", 0, 0, 0.4855], ["Al", "2b", "1/3", "2/3", 0.4369], ["Al", "2b", "1/3", "2/3", 0.5579], ["Al", "2b", "1/3", "2/3", 0.723], ["Al", "6c", 0.1673, 0.8327, 0.8559], ["Al", "6c", 0.1683, 0.8317, 0.1404], ["O", "2a", 0, 0, 0.1028], ["O", "2a", 0, 0, 0.402], ["O", "2b", "1/3", "2/3", 0.1864], ["O", "2b", "1/3", "2/3", 0.8049], ["O", "6c", 0.1476, 0.8524, 0.305], ["O", "6c", 0.1566, 0.8434, 0.6975], ["O", "6c", 0.1804, 0.8196, 0.4977], ["O", "6c", 0.4934, 0.5066, 0.8999], ["O", "6c", 0.496, 0.504, 0.0964]]}}, "values": {"formation_energy_eV_per_atom": -3.273, "energy_above_hull_meV_per_atom": 0, "cohesive_energy_eV_per_atom": 6.36, "band_gap_eV": 4.89, "gap_is_direct": false, "least_direct_gap_eV": 4.95, "density_g_per_cm3": 4.48, "volume_Å3_per_atom": 9.32, "magnetic_order": "none", "dimensions_of_bonding": 3, "is_polar": true, "nearest_neighbours_Å": {"Al–O": 1.77, "Zn–O": 1.92, "La–O": 2.65}, "neighbours": {"La": "12 O (3 at 2.65, 3 at 2.71 and 6 at 2.80 Å) [LaO₁₂ anticuboctahedron]", "Zn": "4 O (3 at 1.92 and 1 at 1.96 Å) [ZnO₄ tetrahedron]", "Al1, Al6 and Al7": "6 O at 1.83 to 2.02 Å [AlO₆ octahedron, uneven bonds, angles 81 to 99°]", "Al2": "5 O (3 at 1.77, 1 at 1.84 and 1 at 2.60 Å)", "Al3 and Al4": "6 O at 1.86 to 2.00 Å [AlO₆ octahedron, angles 80 to 102°]", "Al5": "4 O (3 at 1.80 and 1 at 1.81 Å) [AlO₄ tetrahedron]", "O1": "4 Al (3 at 1.83 and 1 at 2.60 Å)", "O2": "4 Al (1 at 1.84 and 3 at 1.91 Å)", "O3 and O5": "3 Al at 1.86 to 1.90 Å and 1 Zn at 1.92 to 1.96 Å", "O4 and O6": "4 Al at 1.80 to 2.02 Å", "O7": "3 Al (1 at 1.77, 1 at 1.99 and 1 at 2.00 Å) and 2 La at 2.80 Å", "O8 and O9": "3 Al at 1.85 to 1.86 Å and 1 La at 2.65 to 2.71 Å"}, "shortest_distances_of_other_pairs_Å": {"Al–Al": 2.68, "La–Al": 3.24, "Zn–Al": 3.27}, "lowest_mixture_of_other_formulas": [{"formula": "Al2O3", "space_group": "R-3c", "share_of_atoms": 0.625, "formation_energy_eV_per_atom": -3.308, "structure_is_from": "the Materials Project"}, {"formula": "ZnAl2O4", "space_group": "Fd-3m", "share_of_atoms": 0.219, "formation_energy_eV_per_atom": -2.897, "structure_is_from": "the Materials Project"}, {"formula": "LaAlO3", "space_group": "R-3c", "share_of_atoms": 0.156, "formation_energy_eV_per_atom": -3.617, "structure_is_from": "the Materials Project"}], "energy_above_that_mixture_meV_per_atom": -6}, "notes_on_the_results": {"notes": ["Through its 12 O, La shares faces with 6 Al, edges with 9 Al, and corners with 6 La. Through its 4 O, Zn shares corners with 12 Al. Through its 4 to 6 O, each Al shares faces with 0 to 3 La and 0 to 1 Al, edges with 0 to 3 La and 0 to 6 Al, and corners with 0 to 3 Zn and 3 to 12 Al (Al–O–Al 117 to 147°).", "The relaxed crystal is itself among the listed phases, one built by analogy with a form of LaMgAl₁₁O₁₉.", "No moments survive from a start with parallel spins.", "The band gap is indirect, from Γ to M. The least direct gap lies at a point near k = (0.17, 0, 0). Here k is in the reciprocal axes of the conventional cell."]}, "run_times": {"relaxation_and_ground_state": ["The learned potential PET-MAD, first guess at the structure, which DFT may not use (64 atoms): 17 s on 4 vCPUs (AMD EPYC).", "r²SCAN single point, 2 runs (64 atoms): 13 s (16 k-points, spin-polarised) and 27 s (98 k-points) on 16 vCPUs (AMD EPYC).", "r²SCAN relaxation (64 atoms, 16 k-points, 5 steps): 13 s on 16 vCPUs (AMD EPYC).", "r²SCAN single point with band energies, 2 runs (64 atoms, 16 k-points): 25 s (bands at 25 k-points) and 25 s (bands at 31 k-points) on 16 vCPUs (AMD EPYC).", "Together these used 29 vCPU-minutes."]}}